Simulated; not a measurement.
{"formula": "SrZnMnSe3", "space_group": "Cmcm", "property": "refractive index and optical absorption", "method": {"name": "r²SCAN by independent particles, moved to HSE06's gap, without excitons, local fields, phonons or spin–orbit coupling", "program": "dft", "known_error": "We have no test on magnets, and in our tests on 54 other crystals with direct gaps over 1.2 eV, it missed the refractive index measured below the gap by 3% on average."}, "notes": ["In a magnet one shift for all transitions is crude, and those within an ion's own shell, which colour many such crystals, are missing.", "The onsets share the error of HSE06's gap. In our tests on eight chalcogenides of divalent manganese, HSE06 missed the measured gap by 0.3 eV on average, and was about 1 eV too narrow in the one oxide.", "The remaining notes are on the crystal's structure and ground state.", "r²SCAN can choose the wrong magnetic order, or give one to a crystal that really has none."], "caution": "The crystal's structure or ground state is in some doubt; see the notes after the results.", "values": {"refractive_index_at_long_wavelengths": 2.46, "electronic_permittivity": 6.04, "refractive_index_at_589_nm": 2.6, "refractive_index_at_589_nm_by_polarisation": {"along a": 2.61, "along b": 2.56, "along c": 2.62}, "birefringence_at_long_wavelengths": 0.042, "birefringence_at_589_nm": 0.057, "abbe_number": null, "onset_of_direct_absorption_at_1_per_μm_eV": 3.2, "onset_above_band_gap_eV": 0.57, "onset_of_direct_absorption_at_10_per_μm_eV": 3.73, "direct_absorption_at_589_nm_per_μm": 0, "efficiency_of_an_ideal_solar_cell_0.5_μm_thick_by_direct_absorption_percent": 2.4}, "structure": {"cell": {"a": 4.03, "b": 13.583, "c": 10.406}, "sites": [["Sr", "4c", 0, 0.2429, 0.25], ["Zn", "4c", 0, 0.5263, 0.25], ["Mn", "4a", 0, 0, 0], ["Se", "4c", 0, 0.9203, 0.25], ["Se", "8f", 0, 0.3688, 0.5616]], "relaxed_in": "r²SCAN", "starting_structure": "a calculated one from the Open Quantum Materials Database"}, "ground_state": {"method": "r²SCAN", "program": "dft", "energy_above_hull_meV_per_atom": 86, "magnetic_order": "antiferromagnetic"}, "notes_on_the_results": {"notes": ["Every transition is moved up by 0.79 eV, which makes the least direct gap 2.63 eV, as in HSE06. That is also its band gap.", "The transition across r²SCAN's least direct gap is forbidden or nearly so: its Kane energy 2|p|²/m is under 0.01 eV. The first transition at that point whose mean Kane energy is 1 eV or more lies 0.92 eV higher.", "Direct absorption that is under 1 per μm, but can still matter in a thick piece, begins at the least direct gap of 2.63 eV.", "Some polarisation reaches 1 per μm at 3.10 eV, and at 3.45 eV all of them do, a spread of 0.34 eV. By axis, it is first reached at 3.10 eV along a, 3.45 eV along b and 3.30 eV along c. In between, the strongest absorption falls back to 1.8 per μm, at 3.42 eV.", "Up to 10 eV, the mean ε₂, smoothed by 0.1 eV, has a peak of 11 at 6.1 eV.", "The mean index rises by 0.1161 from 656 to 486 nm, for an Abbe number of 13.8, which doesn't count, since the crystal absorbs at or near those wavelengths.", "Sunlight (AM1.5G) offers 4.7 mA/cm² above the band gap of 2.63 eV, of which a film 500 nm thick on a mirror, with no reflection at its front, absorbs 1.1. With only the radiative loss of a perfect absorber with that gap, a film's efficiency would be 2.4%.", "The remaining notes are on the crystal's structure and ground state.", "Without a U, the gap in r²SCAN of a compound with moments on an open d shell can be several times too narrow."]}, "run_times": {"this_property": ["HSE06 single point with band energies (24 atoms, 12 k-points, bands at 6 k-points, spin-polarised): 44 s on 32 vCPUs (AMD EPYC).", "r²SCAN single point with independent-particle optics (24 atoms, 72 k-points, 315 bands, k·p interpolation between the k-points, spin-polarised): 2.9 min on 16 vCPUs (AMD EPYC).", "r²SCAN single point with independent-particle optics (24 atoms, 72 k-points, 1 k-point for the optics, 81 empty bands, spin-polarised): 45 s on 16 vCPUs (AMD EPYC).", "Together these used 82 vCPU-minutes."]}}